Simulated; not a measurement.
{"material": "Hf0.5Zr0.5O2 with Y on 12.5% of the cation sites and Mo on 6.25% of the cation sites, stress-free", "series": ["Hf0.5Zr0.5O2 with 4 X on cation sites and 2 Mo on cation sites, in a cell of 32 formula units, stress-free: the element X changes", "Hf0.5Zr0.5O2 with 2n Y on cation sites and n Mo on cation sites, in a cell of 32 formula units, stress-free: the number n changes", "Fluorite oxides with 4 Y on cation sites and 2 Mo on cation sites, in a cell of 32 formula units, stress-free: the host changes"], "method": "Plane-wave PAW DFT in our DFT code, with static nuclei, in a neutral periodic cell of 32 formula units, Hf13Zr13Y4Mo2O64. Structures were searched with the learned potential PET-MAD, which also proposed the steps, and relaxed on r²SCAN+rVV10's forces at the k-point (¼, ¼, ¼). Values in r²SCAN, PBEsol and LDA are each relaxed again in that functional, on its own lattice, and HSE06's are single points on the r²SCAN+rVV10 structures. Energies, gaps and charges are taken on four k-points that include Γ, after a search for lower electronic states, which also tries spin in the main method, and in the others if the gap is narrow. A gap is between the last filled and the first empty level there, a defect's included. The smooth cutoff is centred at 570 eV, or 510 eV in HSE06. The cell's edges are free and its angles held, but for the monoclinic phase's own. The polar phase's long axis is a, its polar and spacer layers alternate along b, and its polar axis is c. Space groups are those of the pure oxides. Each phase was tested for a plateau by relaxing its atoms further, towards 0.001 eV/Å, and then its cell if they moved, and any fall of over 0.5 meV per formula unit was kept. The cations are in one fixed quasi-random arrangement. Coordinations are Hoppe's effective ones, with their weighted bond lengths. The search for the tetragonal phase leans against forms in which Hf and Zr lose their eighth bond, and of two searches for a sevenfold phase, one that keeps it whole is preferred to one that half collapses. Two cells' levels are lined up by the mean electrostatic potential at their O atoms. There is no vibrational, surface or interface energy.", "known_errors": ["The checks against measurements give mean differences, for r²SCAN+rVV10 unless another method is named. Our marks were set beforehand. A value's is in brackets, and changes between compositions or stresses have to be within 50% of their size, with 80% going the right way.", "The polar phase's lattice constants, against measured ones of HfO2 with Ce, Y or Zr and of ZrO2: 0.6% off on 16 values (mark 1%). This met our marks.", "The HSE06 gap, against a film of Hf0.5Zr0.5O2: 6% too high on 1 value (mark 10%). This met our marks.", "The tetragonal phase's energy over the monoclinic's at 0 K, against the heats of that change in hot HfO2 and ZrO2: 28% too high on 2 values (mark 30%); the change is 98% off. This missed our marks.", "Whether the dopants with which one lab found a high remanent polarisation (Y, La, Sr, Ba, Nd, Sm and Er) favour polar over monoclinic HfO2, at 6.25%, more than those with a low one (Al, Ga, In, Mg, Co and Ni): 42 of 42 pairs go the right way. This met our marks. The order within either group wasn't tested.", "Which way HfO2's phases move with more Y, Sr, Ba, Mg or Ce, against experiment: 5 of 6 go the right way. This met our marks. The wrong one is Mg's.", "Other dopants weren't checked, nor the effects of vacancies or strain.", "VASP's r²SCAN+rVV10 differs by 6% on 23 energies (of 36 meV per formula unit on average).", "In undoped crystals, on 33 energies (of 47 meV per formula unit on average), the differences from the RPA are 6% for r²SCAN+rVV10, 33% for r²SCAN, 13% for PBEsol, 35% for LDA and 50% for HSE06.", "A doped cell's stress-free phases are searched twice, the second time harder. So a lower form may remain.", "Another quasi-random arrangement of the dopants changed 84 energies between phases by 24% on average, and 28 meV per formula unit at most."], "doubts": ["Some of these results are doubtful; see the notes after them."], "energy_over_the_polar_phase_meV_per_formula_unit": {"monoclinic (P2₁/c)": {"r²SCAN+rVV10": -23.0, "r²SCAN": -35.7, "PBEsol": -41.6, "LDA": -33.5, "HSE06": -42.4, "methods_agree_on_the_sign": "yes"}, "antipolar orthorhombic (Pbca)": {"r²SCAN+rVV10": -4.2, "r²SCAN": 1.6, "PBEsol": -2.2, "LDA": -6.5, "HSE06": 5.7, "methods_agree_on_the_sign": "no"}, "tetragonal (P4₂/nmc)": {"r²SCAN+rVV10": -12.9, "r²SCAN": -9.9, "PBEsol": -12.2, "LDA": -20.9, "HSE06": -16.7, "methods_agree_on_the_sign": "yes"}}, "lowest_of_these": {"r²SCAN+rVV10": "monoclinic", "r²SCAN": "monoclinic", "PBEsol": "monoclinic", "LDA": "monoclinic", "HSE06": "monoclinic"}, "r²SCAN+rVV10_over_the_polar_phase_in_two_other_quasi_random_arrangements_searched_once_meV_per_formula_unit": [{"monoclinic": -19.6, "antipolar": -3.9, "tetragonal": -4.0}, {"monoclinic": -14.8, "antipolar": -14.1, "tetragonal": -20.1}], "changes": {"from": "Hf0.5Zr0.5O2, stress-free", "the monoclinic (P2₁/c) phase's energy over the polar phase's, in meV per formula unit": {"r²SCAN+rVV10": 15.9, "r²SCAN": 20.0, "PBEsol": 14.8, "LDA": 10.7, "HSE06": 23.2, "methods_agree_on_the_sign": "yes"}, "the antipolar orthorhombic (Pbca) phase's energy over the polar phase's, in meV per formula unit": {"r²SCAN+rVV10": 12.6, "r²SCAN": 14.6, "PBEsol": 11.8, "LDA": 9.4, "HSE06": 16.2, "methods_agree_on_the_sign": "yes"}, "the tetragonal (P4₂/nmc) phase's energy over the polar phase's, in meV per formula unit": {"r²SCAN+rVV10": -66.8, "r²SCAN": -66.3, "PBEsol": -62.7, "LDA": -60.1, "HSE06": -70.9, "methods_agree_on_the_sign": "yes"}, "the polar phase's gap, in eV": {"r²SCAN+rVV10": -2.46, "r²SCAN": -2.43, "PBEsol": -2.19, "LDA": -2.25, "HSE06": -2.63, "methods_agree_on_the_sign": "yes"}, "the polar phase's last filled and first empty levels, in eV": {"HSE06": [0.11, -2.52]}}, "phases": {"polar orthorhombic (Pca2₁)": {"search": "PET-MAD relaxed 51 starts, of which 51 kept this phase, and r²SCAN+rVV10 refined 2.", "r²SCAN+rVV10": {"a_b_c_A": [5.29, 5.074, 5.094], "volume_per_cation_site_A3": 34.19, "by_element": {"Y": {"coordination": 6.7, "bond_A": 2.264, "bader_charge_e": 2.25}, "Hf": {"coordination": 6.6, "bond_A": 2.13, "bader_charge_e": 2.73}, "Zr": {"coordination": 6.5, "bond_A": 2.141, "bader_charge_e": 2.68}, "Mo": {"coordination": 5.1, "bond_A": 1.9, "bader_charge_e": 2.84}, "O": {"coordination": 3.2, "bond_A": 2.119, "bader_charge_e": -1.33}}, "mean_anion_shifts_from_fluorite_A": {"tetragonal_along_a": 0.363, "polar_along_c": 0.264, "antipolar_along_c": 0.264}, "rms_shift_from_the_pure_phase_A": 0.12}, "r²SCAN": {"a_b_c_A": [5.312, 5.087, 5.11]}, "PBEsol": {"a_b_c_A": [5.279, 5.068, 5.087]}, "LDA": {"a_b_c_A": [5.226, 5.028, 5.043]}, "gap_eV": {"r²SCAN+rVV10": 2.12, "r²SCAN": 2.15, "PBEsol": 1.84, "LDA": 1.8, "HSE06": 3.09}}, "monoclinic (P2₁/c)": {"search": "PET-MAD relaxed 51 starts, of which 51 kept this phase, and r²SCAN+rVV10 refined 2.", "r²SCAN+rVV10": {"a_b_c_A": [5.279, 5.134, 5.233], "angles_deg": [90.0, 90.0, 99.0], "volume_per_cation_site_A3": 35.02, "by_element": {"Y": {"coordination": 6.7, "bond_A": 2.254, "bader_charge_e": 2.24}, "Hf": {"coordination": 6.7, "bond_A": 2.129, "bader_charge_e": 2.72}, "Zr": {"coordination": 6.6, "bond_A": 2.139, "bader_charge_e": 2.68}, "Mo": {"coordination": 5.8, "bond_A": 1.953, "bader_charge_e": 2.85}, "O": {"coordination": 3.3, "bond_A": 2.126, "bader_charge_e": -1.32}}}, "r²SCAN": {"a_b_c_A": [5.336, 5.162, 5.225], "angles_deg": [90.0, 90.0, 99.3]}, "PBEsol": {"a_b_c_A": [5.292, 5.139, 5.217], "angles_deg": [90.0, 90.0, 99.5]}, "LDA": {"a_b_c_A": [5.227, 5.092, 5.184], "angles_deg": [90.0, 90.0, 99.4]}, "gap_eV": {"r²SCAN+rVV10": 2.06, "r²SCAN": 2.03, "PBEsol": 1.75, "LDA": 1.76, "HSE06": 3.01}, "last_filled_and_first_empty_levels'_shifts_from_the_polar_phase_eV": {"HSE06": [0.04, -0.03]}}, "antipolar orthorhombic (Pbca)": {"search": "PET-MAD relaxed 51 starts, of which 51 kept this phase, and r²SCAN+rVV10 refined 2.", "r²SCAN+rVV10": {"a_b_c_A": [5.261, 5.046, 5.093], "volume_per_cation_site_A3": 33.81, "by_element": {"Y": {"coordination": 6.8, "bond_A": 2.266, "bader_charge_e": 2.25}, "Hf": {"coordination": 6.7, "bond_A": 2.135, "bader_charge_e": 2.73}, "Zr": {"coordination": 6.7, "bond_A": 2.145, "bader_charge_e": 2.69}, "Mo": {"coordination": 5.8, "bond_A": 1.94, "bader_charge_e": 2.84}, "O": {"coordination": 3.3, "bond_A": 2.126, "bader_charge_e": -1.33}}}, "r²SCAN": {"a_b_c_A": [5.272, 5.063, 5.109]}, "PBEsol": {"a_b_c_A": [5.253, 5.04, 5.086]}, "LDA": {"a_b_c_A": [5.211, 4.998, 5.042]}, "gap_eV": {"r²SCAN+rVV10": 2.1, "r²SCAN": 2.12, "PBEsol": 1.84, "LDA": 1.8, "HSE06": 3.08}, "last_filled_and_first_empty_levels'_shifts_from_the_polar_phase_eV": {"HSE06": [-0.07, -0.08]}}, "tetragonal (P4₂/nmc)": {"search": "PET-MAD relaxed 67 starts, of which 67 kept this phase, and r²SCAN+rVV10 refined 4.", "r²SCAN+rVV10": {"a_b_c_A": [5.21, 5.116, 5.097], "volume_per_cation_site_A3": 33.96, "by_element": {"Y": {"coordination": 7.6, "bond_A": 2.304, "bader_charge_e": 2.26}, "Hf": {"coordination": 6.6, "bond_A": 2.137, "bader_charge_e": 2.73}, "Zr": {"coordination": 6.9, "bond_A": 2.16, "bader_charge_e": 2.7}, "Mo": {"coordination": 4.3, "bond_A": 1.822, "bader_charge_e": 2.84}, "O": {"coordination": 3.2, "bond_A": 2.122, "bader_charge_e": -1.33}}, "rms_shift_from_the_pure_phase_A": 0.27, "share_of_Hf_and_Zr_with_eight_bonds_of_those_that_vacancies_allow": 0.62}, "r²SCAN": {"a_b_c_A": [5.235, 5.126, 5.108]}, "PBEsol": {"a_b_c_A": [5.195, 5.11, 5.089]}, "LDA": {"a_b_c_A": [5.132, 5.069, 5.048]}, "gap_eV": {"r²SCAN+rVV10": 2.6, "r²SCAN": 2.6, "PBEsol": 2.32, "LDA": 2.29, "HSE06": 3.63}, "last_filled_and_first_empty_levels'_shifts_from_the_polar_phase_eV": {"HSE06": [-0.1, 0.45]}}, "non-polar orthorhombic (Pbcn)": {"search": "PET-MAD relaxed 51 starts, of which 50 kept this phase, and r²SCAN+rVV10 refined 4.", "not_found": "In r²SCAN+rVV10 it relaxed to a structure nearer to the polar phase. It ended 0.12 Å rms from the pure polar phase, with 0 atoms over 0.7 Å from its sites, and 7% of the way to the tetragonal phase. That end lies at +0.0 meV per formula unit from the polar phase."}}, "r²SCAN+rVV10_structure_of_the_polar_phase": {"cell_A": [[10.58, 0.0, 0.0], [0.0, 10.148, 0.0], [0.0, 0.0, 10.189]], "fractional_positions": {"Y": "0.0143 0.0058 0.9964; 0.5110 0.5040 0.5067; 0.4880 0.7446 0.7491; 0.7380 0.5079 0.2540", "Hf": "0.0126 0.0103 0.5020; 0.9875 0.2430 0.7499; 0.0141 0.5147 0.5004; 0.9801 0.7436 0.2553; 0.2620 0.2386 0.4985; 0.2626 0.7422 0.5003; 0.4854 0.2411 0.7522; 0.5148 0.5107 0.9911; 0.4872 0.7402 0.2458; 0.7349 0.0144 0.7464; 0.7695 0.2407 0.0010; 0.7724 0.2486 0.5070; 0.7657 0.7366 0.9981", "Zr": "0.9823 0.2424 0.2501; 0.0145 0.5075 0.9985; 0.9813 0.7448 0.7511; 0.2275 0.0020 0.2543; 0.2349 0.0093 0.7469; 0.2616 0.2429 0.9913; 0.2348 0.5123 0.7452; 0.2700 0.7443 0.9985; 0.5232 0.0066 0.9998; 0.5103 0.0003 0.5035; 0.7395 0.0052 0.2492; 0.7356 0.5087 0.7515; 0.7610 0.7435 0.5004", "Mo": "0.2333 0.5110 0.2472; 0.4901 0.2323 0.2583", "O": "0.1435 0.1485 0.1303; 0.1122 0.1442 0.3784; 0.1346 0.1460 0.6223; 0.1239 0.1530 0.8693; 0.0688 0.4202 0.1896; 0.1907 0.4146 0.4140; 0.0729 0.4074 0.6703; 0.1818 0.4089 0.9262; 0.1496 0.6337 0.1332; 0.1141 0.6436 0.3733; 0.1298 0.6482 0.6239; 0.1153 0.6428 0.8779; 0.0722 0.8990 0.1830; 0.1779 0.9103 0.4309; 0.0631 0.9136 0.6784; 0.1885 0.9021 0.9169; 0.3985 0.1344 0.1340; 0.3618 0.1030 0.3734; 0.3834 0.1159 0.6219; 0.3685 0.1026 0.8787; 0.3014 0.3667 0.1798; 0.4293 0.3261 0.4008; 0.3243 0.3492 0.6617; 0.4277 0.3414 0.9263; 0.3845 0.5981 0.1285; 0.3487 0.6046 0.3616; 0.3679 0.6112 0.6214; 0.3664 0.6025 0.8783; 0.3207 0.8449 0.1781; 0.4305 0.8345 0.4262; 0.3160 0.8546 0.6628; 0.4346 0.8400 0.9439; 0.6397 0.1414 0.1257; 0.6029 0.1431 0.3639; 0.6359 0.1528 0.6190; 0.6166 0.1448 0.8730; 0.5480 0.3766 0.1786; 0.6793 0.3967 0.4325; 0.5695 0.4084 0.6998; 0.6813 0.4068 0.9427; 0.6237 0.6394 0.1207; 0.6128 0.6542 0.3746; 0.6420 0.6400 0.6253; 0.6237 0.6387 0.8781; 0.5678 0.9100 0.1808; 0.6810 0.9173 0.4316; 0.5686 0.9261 0.6772; 0.6826 0.9085 0.9258; 0.8829 0.1048 0.1312; 0.8610 0.1140 0.3783; 0.8875 0.1083 0.6268; 0.8625 0.1139 0.8698; 0.8273 0.3379 0.1690; 0.9362 0.3476 0.4279; 0.8241 0.3432 0.6793; 0.9372 0.3404 0.9267; 0.8938 0.6163 0.1219; 0.8702 0.6135 0.3821; 0.8861 0.6077 0.6266; 0.8667 0.5983 0.8769; 0.8137 0.8380 0.1775; 0.9277 0.8503 0.4231; 0.8149 0.8454 0.6764; 0.9237 0.8306 0.9230"}}, "notes_on_the_results": {"doubts": ["The cell that is listed as tetragonal is so only on average. It has distorted with the cell's own period, and only 62% of the Hf and Zr that could have eight bonds keep them. An undistorted tetragonal phase would lie higher."]}, "run_times": ["one phase's search with PET-MAD, and its r²SCAN+rVV10 relaxations in our DFT code, 20 runs (96 atoms): 163 to 603 s each on 8 vCPUs (AMD EPYC, AMD EPYC 9755, Intel Xeon).", "tighter r²SCAN+rVV10 relaxations of the phases in our DFT code, 12 runs (96 atoms): 59 to 104 s each on 8 vCPUs (AMD EPYC 9755).", "r²SCAN+rVV10 single points in our DFT code, with a search for lower electronic states and Bader charges (96 atoms): 3,376 s on 8 vCPUs (AMD EPYC 9755).", "the phases, bands and saddle relaxed again in r²SCAN, in our DFT code, with steps from PET-MAD (96 atoms): 2,819 s on 8 vCPUs (AMD EPYC 9755).", "tighter r²SCAN relaxations of the phases in our DFT code (96 atoms): 265 s on 8 vCPUs (AMD EPYC 9755).", "r²SCAN single points in our DFT code, with a search for lower electronic states (96 atoms): 758 s on 8 vCPUs (AMD EPYC 9755).", "the phases, bands and saddle relaxed again in PBEsol, in our DFT code, with steps from PET-MAD (96 atoms): 2,161 s on 8 vCPUs (AMD EPYC 9755).", "tighter PBEsol relaxations of the phases in our DFT code (96 atoms): 165 s on 8 vCPUs (AMD EPYC 9755).", "PBEsol single points in our DFT code, with a search for lower electronic states (96 atoms): 191 s on 8 vCPUs (AMD EPYC 9755).", "the phases, bands and saddle relaxed again in LDA, in our DFT code, with steps from PET-MAD (96 atoms): 2,417 s on 8 vCPUs (AMD EPYC 9755).", "tighter LDA relaxations of the phases in our DFT code (96 atoms): 206 s on 8 vCPUs (AMD EPYC 9755).", "LDA single points in our DFT code, with a search for lower electronic states (96 atoms): 154 s on 8 vCPUs (AMD EPYC 9755).", "HSE06 single points in our DFT code, with a search for lower electronic states (96 atoms): 71 s on one H100.", "r²SCAN+rVV10 single points in our DFT code, with a search for lower electronic states, 2 runs (96 atoms): 232 to 268 s each on 8 vCPUs (AMD EPYC 9755)."]}